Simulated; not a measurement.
{"series": "Ions by the loss of H from GeHₙ(NMe2), in the gas", "what_changes": "the number of H ligands, n", "about": "These values are gathered from the members' own records, and the series may have further members that aren't given here. A pair of members is compared in the methods that have both. The methods disagree on it if two put it in opposite orders, each by more than any stated margin, and it's otherwise too close to tell if one is within that margin. Signs are counted likewise. A percentage is null where the mean size is within the margin. Agreement between methods doesn't show that they're right.", "quantities": [{"quantity": "the threshold at 0 K of dissociative attachment, with the electron on what is lost, in eV", "methods_and_checks": ["A threshold is the least energy that an electron has to bring for the parts at rest, with no barrier or resonance calculated, and a negative one means that the step gives out energy. Single points in PySCF, in a triple-zeta basis with diffuse functions (quadruple zeta for CCSD(T)), on ωB97X-D3(BJ) structures, with a shared spin–orbit shift and, unless the value is vertical, zero-point energy. A member may never have been made. Each ion has the lowest form that any start reached. Other isomers weren't searched for, and may lie lower. Thresholds of attachment aren't checked against measurements."], "members": [{"member": "e⁻ + GeH(NMe2) → Ge(NMe2) + H⁻", "ωB97M-V": 2.18, "PBE0-D3(BJ)": 2.25, "r²SCAN-D4": 2.19, "B2GP-PLYP-D3(BJ)": 2.36, "CCSD(T)": 2.25}, {"member": "e⁻ + GeH2(NMe2) → GeH(NMe2) + H⁻", "ωB97M-V": 0.87, "PBE0-D3(BJ)": 1.13, "r²SCAN-D4": 1.14, "B2GP-PLYP-D3(BJ)": 1.11, "CCSD(T)": 0.92}, {"member": "e⁻ + GeH3(NMe2) → GeH2(NMe2) + H⁻", "ωB97M-V": 2.57, "PBE0-D3(BJ)": 2.61, "r²SCAN-D4": 2.5, "B2GP-PLYP-D3(BJ)": 2.77, "CCSD(T)": 2.68}], "agreement": {"margin": 0.05, "all methods": {"on_each_member's_sign": {"agree": 3, "disagree": 0}, "on_each_pair's_order": {"agree": 3, "disagree": 0}}, "PBE0-D3(BJ) against ωB97M-V": {"on_each_member's_sign": {"agree": 3, "disagree": 0}, "on_each_pair's_order": {"agree": 3, "disagree": 0}, "mean_difference": 0.123, "mean_absolute_difference_as_percent_of_the_mean_size": 6.6, "mean_absolute_difference_in_changes_between_members_as_percent_of_their_mean_size": 12.9}, "r²SCAN-D4 against ωB97M-V": {"on_each_member's_sign": {"agree": 3, "disagree": 0}, "on_each_pair's_order": {"agree": 3, "disagree": 0}, "mean_difference": 0.07, "mean_absolute_difference_as_percent_of_the_mean_size": 6.2, "mean_absolute_difference_in_changes_between_members_as_percent_of_their_mean_size": 20.0}, "B2GP-PLYP-D3(BJ) against ωB97M-V": {"on_each_member's_sign": {"agree": 3, "disagree": 0}, "on_each_pair's_order": {"agree": 3, "disagree": 0}, "mean_difference": 0.207, "mean_absolute_difference_as_percent_of_the_mean_size": 11.0, "mean_absolute_difference_in_changes_between_members_as_percent_of_their_mean_size": 3.5}, "CCSD(T) against ωB97M-V": {"on_each_member's_sign": {"agree": 3, "disagree": 0}, "on_each_pair's_order": {"agree": 3, "disagree": 0}, "mean_difference": 0.0767, "mean_absolute_difference_as_percent_of_the_mean_size": 4.1, "mean_absolute_difference_in_changes_between_members_as_percent_of_their_mean_size": 3.5}}}, {"quantity": "the threshold at 0 K of dissociative ionisation, in eV", "methods_and_checks": ["A threshold is the least energy that an electron has to bring for the parts at rest, with no barrier or resonance calculated, and a negative one means that the step gives out energy. Single points in PySCF, in a triple-zeta basis with diffuse functions (quadruple zeta for CCSD(T)), on ωB97X-D3(BJ) structures, with a shared spin–orbit shift and, unless the value is vertical, zero-point energy. A member may never have been made. Each ion has the lowest form that any start reached. Other isomers weren't searched for, and may lie lower. The check that follows covers only the members that are marked as within it. On 16 measured thresholds of dissociative ionisation (of halomethanes, three hydrides and three carbonyls), ωB97M-V is off by a mean of 0.25 eV (2.1%), which passes the limit of 3% that was set beforehand, as do its trends."], "members": [{"member": "e⁻ + GeH(NMe2) → Ge(NMe2)⁺ + H + 2 e⁻", "ωB97M-V": 9.34, "PBE0-D3(BJ)": 9.33, "r²SCAN-D4": 9.44, "B2GP-PLYP-D3(BJ)": 9.26, "CCSD(T)": 9.41}, {"member": "e⁻ + GeH2(NMe2) → GeH(NMe2)⁺ + H + 2 e⁻", "ωB97M-V": 9.97, "PBE0-D3(BJ)": 9.93, "r²SCAN-D4": 10.0, "B2GP-PLYP-D3(BJ)": 9.85, "CCSD(T)": 9.98}, {"member": "e⁻ + GeH3(NMe2) → GeH2(NMe2)⁺ + H + 2 e⁻", "ωB97M-V": 9.78, "PBE0-D3(BJ)": 9.7, "r²SCAN-D4": 9.74, "B2GP-PLYP-D3(BJ)": 9.64, "CCSD(T)": 9.77}], "agreement": {"margin": 0.05, "all methods": {"on_each_member's_sign": {"agree": 3, "disagree": 0}, "on_each_pair's_order": {"agree": 3, "disagree": 0}}, "PBE0-D3(BJ) against ωB97M-V": {"on_each_member's_sign": {"agree": 3, "disagree": 0}, "on_each_pair's_order": {"agree": 3, "disagree": 0}, "mean_difference": -0.0433, "mean_absolute_difference_as_percent_of_the_mean_size": 0.4, "mean_absolute_difference_in_changes_between_members_as_percent_of_their_mean_size": 11.1}, "r²SCAN-D4 against ωB97M-V": {"on_each_member's_sign": {"agree": 3, "disagree": 0}, "on_each_pair's_order": {"agree": 3, "disagree": 0}, "mean_difference": 0.03, "mean_absolute_difference_as_percent_of_the_mean_size": 0.6, "mean_absolute_difference_in_changes_between_members_as_percent_of_their_mean_size": 22.2}, "B2GP-PLYP-D3(BJ) against ωB97M-V": {"on_each_member's_sign": {"agree": 3, "disagree": 0}, "on_each_pair's_order": {"agree": 3, "disagree": 0}, "mean_difference": -0.113, "mean_absolute_difference_as_percent_of_the_mean_size": 1.2, "mean_absolute_difference_in_changes_between_members_as_percent_of_their_mean_size": 9.5}, "CCSD(T) against ωB97M-V": {"on_each_member's_sign": {"agree": 3, "disagree": 0}, "on_each_pair's_order": {"agree": 3, "disagree": 0}, "mean_difference": 0.0233, "mean_absolute_difference_as_percent_of_the_mean_size": 0.3, "mean_absolute_difference_in_changes_between_members_as_percent_of_their_mean_size": 12.7}}}, {"quantity": "the threshold at 0 K of dissociative attachment, with the electron on what remains, in eV", "methods_and_checks": ["A threshold is the least energy that an electron has to bring for the parts at rest, with no barrier or resonance calculated, and a negative one means that the step gives out energy. Single points in PySCF, in a triple-zeta basis with diffuse functions (quadruple zeta for CCSD(T)), on ωB97X-D3(BJ) structures, with a shared spin–orbit shift and, unless the value is vertical, zero-point energy. A member may never have been made. Each ion has the lowest form that any start reached. Other isomers weren't searched for, and may lie lower. Thresholds of attachment aren't checked against measurements."], "members": [{"member": "e⁻ + GeH(NMe2) → Ge(NMe2)⁻ + H", "note": "The singlet of Ge(NMe2)⁻ lies too close to its triplet to be sure of its spin.", "ωB97M-V": 2.68, "PBE0-D3(BJ)": 2.45, "r²SCAN-D4": 2.42, "B2GP-PLYP-D3(BJ)": 2.62, "CCSD(T)": 2.65}, {"member": "e⁻ + GeH2(NMe2) → GeH(NMe2)⁻ + H", "ωB97M-V": 1.41, "PBE0-D3(BJ)": 1.38, "r²SCAN-D4": 1.42, "B2GP-PLYP-D3(BJ)": 1.43, "CCSD(T)": 1.41}, {"member": "e⁻ + GeH3(NMe2) → GeH2(NMe2)⁻ + H", "ωB97M-V": 1.78, "PBE0-D3(BJ)": 1.77, "r²SCAN-D4": 1.75, "B2GP-PLYP-D3(BJ)": 1.84, "CCSD(T)": 1.85}], "agreement": {"margin": 0.05, "all methods": {"on_each_member's_sign": {"agree": 3, "disagree": 0}, "on_each_pair's_order": {"agree": 3, "disagree": 0}}, "PBE0-D3(BJ) against ωB97M-V": {"on_each_member's_sign": {"agree": 3, "disagree": 0}, "on_each_pair's_order": {"agree": 3, "disagree": 0}, "mean_difference": -0.09, "mean_absolute_difference_as_percent_of_the_mean_size": 4.6, "mean_absolute_difference_in_changes_between_members_as_percent_of_their_mean_size": 17.3}, "r²SCAN-D4 against ωB97M-V": {"on_each_member's_sign": {"agree": 3, "disagree": 0}, "on_each_pair's_order": {"agree": 3, "disagree": 0}, "mean_difference": -0.0933, "mean_absolute_difference_as_percent_of_the_mean_size": 5.1, "mean_absolute_difference_in_changes_between_members_as_percent_of_their_mean_size": 21.3}, "B2GP-PLYP-D3(BJ) against ωB97M-V": {"on_each_member's_sign": {"agree": 3, "disagree": 0}, "on_each_pair's_order": {"agree": 3, "disagree": 0}, "mean_difference": 0.00667, "mean_absolute_difference_as_percent_of_the_mean_size": 2.4, "mean_absolute_difference_in_changes_between_members_as_percent_of_their_mean_size": 9.4}, "CCSD(T) against ωB97M-V": {"on_each_member's_sign": {"agree": 3, "disagree": 0}, "on_each_pair's_order": {"agree": 3, "disagree": 0}, "mean_difference": 0.0133, "mean_absolute_difference_as_percent_of_the_mean_size": 1.7, "mean_absolute_difference_in_changes_between_members_as_percent_of_their_mean_size": 7.9}}}]}